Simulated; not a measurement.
{"formula": "Mg3InN", "space_group": "Pm-3m", "property": "electric field gradients and quadrupole couplings", "method": {"name": "r²SCAN", "program": "dft", "known_error": "In our tests on 74 crystals, 83 quadrupole couplings of various elements lay typically 10% from the measured ones, and within 25% four times in five, though small ones can be far off."}, "notes": ["The gradients are for atoms at rest. Vzz is the tensor's principal value of largest size. A coupling is the size of eQVzz/h, for the isotope's tabulated quadrupole moment Q (Stone, IAEA, INDC(NDS)-0833, 2021).", "Spin–orbit coupling is left out, which can move the gradients at and beside In. In our tests it moved some heavy elements' by next to nothing, and Bi's in Bi₂Se₃ by over half."], "structure": {"cell": {"a": 4.36}, "sites": [["Mg", "3c", 0, 0.5, 0.5], ["In", "1a", 0, 0, 0], ["N", "1b", 0.5, 0.5, 0.5]], "relaxed_in": "r²SCAN", "starting_structure": "a calculated one from the Open Quantum Materials Database"}, "values": {"sites": {"Mg": {"Vzz_1e21_V_per_m2": -3.28, "asymmetry": 0.0, "Vzz_axis": "along ⟨100⟩ (towards a neighbouring N)", "isotope": "25Mg", "quadrupole_coupling_size_MHz": 15.8, "highest_NQR_line_MHz": 4.73}, "In": {"Vzz_1e21_V_per_m2": 0.0}, "N": {"Vzz_1e21_V_per_m2": 0.0}}}, "ground_state": {"method": "r²SCAN", "program": "dft", "energy_above_hull_meV_per_atom": 99, "magnetic_order": "none"}, "notes_on_the_results": {"notes": ["Among the atoms of Mg, Vzz lies along 3 different directions."]}, "run_times": {"this_property": ["r²SCAN single point with electric field gradients, 2 runs (5 atoms): 7 s (2,916 k-points) and 12 s (4,394 k-points) on 4 vCPUs (AMD EPYC)."]}}